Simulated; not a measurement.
{"formula": "YCo2Zn10", "space_group": "Fmmm", "property": "relaxed structure and formation energy", "method": {"name": "r²SCAN", "program": "dft", "known_error": "On magnetic metals in our tests, it missed measured formation enthalpies by 0.08 eV per atom and volumes by 2% on average. Its competing phases and elements may have used any of our builds. Put on one zero, their energies agreed within 0.13 meV per atom in nine of ten, but about one magnetic run in fifty ended in another state."}, "notes": ["A learned potential took the relaxation's first steps, and DFT finished it. No distortion of lower symmetry was looked for, except any that an order of spins or orbitals brings, so the crystal may be unstable against one.", "The hull is built from a list of measured and predicted phases of these elements, in the same method. Most of those were relaxed by a learned potential and then loosely by DFT, which in a few left the potential's cell as it was.", "In our tests the cohesive energies of 22 transition metals missed by 0.4 eV per atom on average, and a compound carries its elements' errors in proportion.", "The states at the Fermi level are averaged over about 0.1 eV.", "A label such as Zn1 counts that element's sites, in the structure's order.", "The formation energy is relative to hcp Y (ferromagnetic in r²SCAN, unlike the real metal; the moments lower that metal by about 40 meV per Y atom), ferromagnetic fcc Co (lower in r²SCAN than its usual form) and hcp Zn.", "Our list of phases has no other structure of this formula, so none was compared.", "r²SCAN puts the magnetic metals Cr, Fe and Co too low in energy beside many of their compounds, so one that has been made can seem unstable, most of all where that element is among its competing phases. In our tests, the formation energies of CoSb, Co₂P, Zr₂Co, HfCo₂, FeGe, FeSi and Cr₃Si lay about 0.1 to 0.2 eV per atom above measured ones, but those of Pt's alloys with Cr or Fe (CrPt₃, FePt, FePt₃ and Fe₃Pt) lay about as far below.", "r²SCAN can give a metal moments that are too large, or that the real one lacks, and can choose the wrong order."], "values": {"formation_energy_eV_per_atom": -0.19, "energy_above_hull_meV_per_atom": 30, "cohesive_energy_eV_per_atom": 2.37, "band_gap_eV": 0.0, "states_at_fermi_level_per_eV_per_atom": 0.32, "unenhanced_sommerfeld_coefficient_mJ_per_K2_per_mol_of_atoms": 0.75, "density_g_per_cm3": 7.57, "volume_Å3_per_atom": 14.51, "magnetic_order": "ferromagnetic", "kind_of_order_is_decided_in_this_method": true, "net_moment_μB_per_formula_unit": 2.96, "dimensions_of_bonding": 3, "is_polar": false, "nearest_neighbours_Å": {"Co–Co": 2.45, "Zn–Zn": 2.45, "Co–Zn": 2.48, "Y–Zn": 3.07}, "neighbours": {"Y": "16 Zn (4 at 3.07, 8 at 3.12 and 4 at 3.37 Å) and 4 Co at 3.30 Å", "Co": "2 Co at 2.45 Å, 8 Zn (4 at 2.48 and 4 at 2.60 Å) and 2 Y at 3.30 Å [icosahedron]", "Zn1": "10 Zn (2 at 2.45, 4 at 2.57 and 4 at 2.72 Å) and 2 Y at 3.37 Å [icosahedron]", "Zn2": "2 Co at 2.48 Å, 8 Zn at 2.57 to 2.92 Å and 2 Y at 3.12 Å [distorted icosahedron]", "Zn3": "2 Co at 2.60 Å, 11 Zn at 2.65 to 3.17 Å and 1 Y at 3.07 Å"}, "lowest_mixture_of_other_formulas": [{"formula": "Y2Zn17", "space_group": "R-3m", "share_of_atoms": 0.731, "formation_energy_eV_per_atom": -0.283, "structure_is_from": "the Materials Project"}, {"formula": "Co2Zn3", "space_group": "P4_132", "share_of_atoms": 0.192, "formation_energy_eV_per_atom": -0.069, "structure_is_from": "our own calculations"}, {"formula": "Co", "share_of_atoms": 0.077}], "energy_above_that_mixture_meV_per_atom": 30}, "structure": {"cell": {"a": 4.894, "b": 12.26, "c": 12.577}, "sites": [["Y", "4a", 0, 0, 0], ["Co", "8e", 0.25, 0.25, 0], ["Zn", "8d", 0.25, 0, 0.25], ["Zn", "16m", 0, 0.1128, 0.3922], ["Zn", "16m", 0, 0.1804, 0.1696]], "relaxed_in": "r²SCAN", "before_relaxation": {"source": "a calculated one from the Alexandria database", "space_group": "Fmmm", "cell": {"a": 4.957, "b": 12.49, "c": 12.663}, "sites": [["Y", "4a", 0, 0, 0], ["Co", "8e", 0.25, 0.25, 0], ["Zn", "8d", 0.25, 0, 0.25], ["Zn", "16m", 0, 0.1126, 0.3941], ["Zn", "16m", 0, 0.1813, 0.1668]]}}, "notes_on_the_results": {"notes": ["The relaxed crystal is itself among the listed phases, one from Alexandria."]}, "run_times": {"relaxation_and_ground_state": ["The learned potential PET-OMat, first guess at the structure, which DFT may not use (13 atoms): 11 s on 4 vCPUs (Intel Xeon).", "r²SCAN single point, 6 runs: from 11 s (13 atoms, 45 k-points, spin-polarised) to 96 s (26 atoms, 128 k-points, spin-polarised, light settings) on 4 vCPUs, summing to 4.5 min.", "r²SCAN single point, 8 runs (spin-polarised): from 14 s (13 atoms, 500 k-points) to 82 s (52 atoms, 80 k-points, light settings) on 16 vCPUs, summing to 6.0 min.", "r²SCAN single point, 2 runs (spin-polarised): 3 s (13 atoms, 320 k-points, light settings) and 4 s (26 atoms, 240 k-points) on one H100 GPU.", "r²SCAN relaxation (13 atoms, 180 k-points, spin-polarised, 6 steps): 4 s on one H100 GPU.", "r²SCAN relaxation, 2 runs (26 atoms, 108 k-points, spin-polarised): 26 s (4 steps) and 46 s (5 steps) on 16 vCPUs.", "r²SCAN single point with band energies (13 atoms, 480 k-points, bands at 224 k-points, spin-polarised): 4 s on one H100 GPU.", "Together these used 2.2 vCPU-hours and 16 s of an H100."]}}